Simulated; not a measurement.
{"formula": "Ce2N2Te", "space_group": "I4/mmm", "property": "effective masses", "method": {"name": "r²SCAN without spin–orbit coupling or phonons, as the bare bands' conductivity masses, averaged over each edge's carriers at 300 K", "program": "The DFT code and BoltzTraP2 26.3.1"}, "notes": ["A carrier's mass is the harmonic mean over directions.", "The distance to the next band is the least at one k-point, among the states within 0.1 eV of the edge.", "Spin–orbit coupling on its heavy atoms can change the masses markedly.", "Spin–orbit coupling splits a degenerate valence top, and can make the holes' density-of-states mass lighter.", "Coordinates of k are in the reciprocal axes of the conventional cell.", "The remaining notes are on the crystal's structure and ground state.", "With spin–orbit coupling a gap in r²SCAN is usually too narrow, so it needn't be nearer the real one than the gap without."], "caution": "Some of these results are doubtful; see the notes after them.", "values": {"electron_mass_mₑ": 13, "electron_masses_by_direction_mₑ": {"in the ab plane": 25, "along c": 6.3}, "electron_density_of_states_mass_mₑ": 13, "effective_density_of_conduction_states_at_300_K_per_cm3": 1.2e+21, "conduction_bottom_at": "Γ", "distance_to_the_next_conduction_band_eV": 0.0, "hole_mass_mₑ": 0.58, "hole_masses_by_direction_mₑ": {"in the ab plane": 0.45, "along c": 1.4}, "hole_density_of_states_mass_mₑ": 2.3, "effective_density_of_valence_states_at_300_K_per_cm3": 8.6e+19, "valence_top_at": "Γ", "distance_to_the_next_valence_band_eV": 0.0}, "structure": {"cell": {"a": 3.998, "c": 12.795}, "sites": [["Ce", "4e", 0, 0, 0.3361], ["N", "4d", 0, 0.5, 0.25], ["Te", "2a", 0, 0, 0]], "relaxed_in": "r²SCAN", "starting_structure": "a calculated one, made by putting other elements into a structure from the Materials Project or the Crystallography Open Database and relaxing it with the learned potential PET-OMat"}, "ground_state": {"method": "r²SCAN", "program": "dft", "energy_above_hull_meV_per_atom": 0, "magnetic_order": "none"}, "notes_on_the_results": {"notes": ["Two bands meet at the valence top, to within 5 meV.", "HSE06 puts the conduction bottom at zone-boundary point k = (0, 0, 1), so the electrons' masses may differ from these.", "The conduction band may be cerium's 4f, which r²SCAN misplaces.", "The remaining notes are on the crystal's structure and ground state.", "Without spin–orbit coupling, a narrow gap in r²SCAN of a compound of Sb, Te, Hg or Tl can be too wide as well as too narrow."], "on_the_method": {"known_error": "We have no test on bands as narrow as its electrons', whose masses depend strongly on the functional, and whose real carriers often hop as small polarons."}}, "run_times": {"this_property": ["r²SCAN single point with band energies, 7 runs (5 atoms, 243 k-points): from 5 s (bands at 1 k-point) to 14 s (bands at 251 k-points) on 4 vCPUs (Intel Xeon), summing to 80 s.", "BoltzTraP2, band interpolation and Boltzmann transport (5 atoms, 13 bands, 713 irreducible k-points): 43 s on 4 vCPUs (AMD EPYC).", "Together these used 8.2 vCPU-minutes."]}}